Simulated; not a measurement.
{"formula": "CaPdPtGe2", "space_group": "P4/nmm", "property": "electric field gradients and quadrupole couplings", "method": {"name": "r²SCAN", "program": "our DFT code", "known_error": "These runs use's own PAW data, which differ from the ground state's."}, "notes": ["The gradients are for atoms at rest. Vzz is the tensor's principal value of largest size. A coupling is the size of eQVzz/h, for the isotope's tabulated quadrupole moment Q (Stone, IAEA, INDC(NDS)-0833, 2021). A site's number counts its element's sites in the structure's order.", "Spin–orbit coupling is left out, which can move the gradients at and beside Pt. In our tests it moved some heavy elements' by next to nothing, and Bi's in Bi₂Se₃ by over half.", "We haven't compared a gradient at Pt with measurement, so the known error doesn't cover it."], "caution": "Some of these results are doubtful; see the notes after them.", "structure": {"origin_choice": 2, "cell": {"a": 4.323, "c": 10.055}, "sites": [["Ca", "2c", 0.25, 0.25, 0.2529], ["Pd", "2a", 0.75, 0.25, 0], ["Pt", "2c", 0.25, 0.25, 0.6267], ["Ge", "2b", 0.75, 0.25, 0.5], ["Ge", "2c", 0.25, 0.25, 0.8718]], "relaxed_in": "r²SCAN", "starting_structure": "a guess, made by putting other elements into another crystal's structure, and relaxing or resizing it with learned potentials"}, "values": {"sites": {"Ca": {"Vzz_1e21_V_per_m2": 0.92, "asymmetry": 0.0, "isotope": "43Ca", "quadrupole_coupling_size_MHz": 0.908, "highest_NQR_line_MHz": 0.194}, "Pd": {"Vzz_1e21_V_per_m2": 4.34, "asymmetry": 0.0, "isotope": "105Pd", "quadrupole_coupling_size_MHz": 69.2, "highest_NQR_line_MHz": 20.8}, "Pt": {"Vzz_1e21_V_per_m2": -2.92, "asymmetry": 0.0, "Vzz_axis": "along c (towards a neighbouring Ge)"}, "Ge1": {"Vzz_1e21_V_per_m2": -7.02, "asymmetry": 0.0, "isotope": "73Ge", "quadrupole_coupling_size_MHz": 33.3, "highest_NQR_line_MHz": 5.55}, "Ge2": {"Vzz_1e21_V_per_m2": -1.76, "asymmetry": 0.0, "isotope": "73Ge", "quadrupole_coupling_size_MHz": 8.35, "highest_NQR_line_MHz": 1.39}}}, "ground_state": {"method": "r²SCAN", "program": "our DFT code", "energy_above_hull_meV_per_atom": 0, "magnetic_order": "none"}, "notes_on_the_results": {"notes": ["At Pt, a coarser mesh of k-points changes the gradient by 21%.", "By Löwdin's projections in our DFT code, Pt's d orbitals hold 8.97 electrons, and dxy + dx²−y² − (dxz + dyz)/2 − dz² is −0.07, with z along the axis of Vzz. These counts move charge from anions to cations, so they compare only between sites with like neighbours, and to about 0.03 electron. A positive imbalance makes Vzz more positive, but uneven p orbitals, which aren't counted, often outweigh it.", "The gradient at Pd and Pt is what is left of large parts that cancel. In our repeats of gradients over 0.3 × 10²¹ V/m² that passed our other checks, our DFT code's and VASP's sizes differed by over a quarter at 3 of 36 sites of Pd.", "At Ca, Pd, Ge1 and Ge2, a coarser mesh of k-points may change the gradient by up to a quarter, or by 0.04 × 10²¹ V/m² where it is small."]}, "run_times": {"this_property": ["Our DFT code, r²SCAN single point with electric field gradients (10 atoms, 2,048 k-points): 1.9 min on 4 vCPUs (Intel Xeon).", "Our DFT code, r²SCAN single point with electric field gradients on a coarser k-mesh as a check (10 atoms, 968 k-points): 98 s on 4 vCPUs (Intel Xeon).", "Our DFT code, r²SCAN single point (10 atoms, 486 k-points): 29 s on 4 vCPUs (AMD EPYC).", "Together these used 16 vCPU-minutes."]}}